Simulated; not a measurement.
{"formula": "CaMgSc4S8", "space_group": "R3m", "property": "effective masses", "method": {"name": "r²SCAN without spin–orbit coupling or phonons, as the bare bands' conductivity masses, averaged over each edge's carriers at 300 K", "program": "The DFT code and BoltzTraP2 26.3.1", "known_error": "We have no test on bands as narrow as its holes', whose masses depend strongly on the functional, and whose real carriers often hop as small polarons, while in our tests the electrons' masses of 12 semiconductors were 8% off HSE06's."}, "notes": ["A carrier's mass is the harmonic mean over directions.", "The distance to the next band is the least at one k-point, among the states within 0.1 eV of the edge.", "Spin–orbit coupling splits a degenerate valence top, and can make the holes' density-of-states mass lighter.", "The remaining notes are on the crystal's structure and ground state.", "The gap in r²SCAN is typically 20 to 30% too narrow, by our tests."], "structure": {"cell": {"a": 7.682, "c": 18.828}, "sites": [["Ca", "3a", 0, 0, 0], ["Mg", "3a", 0, 0, 0.3754], ["Sc", "3a", 0, 0, 0.7551], ["Sc", "9b", 0.1626, 0.8374, 0.2122], ["S", "3a", 0, 0, 0.1402], ["S", "3a", 0, 0, 0.6215], ["S", "9b", 0.1572, 0.8428, 0.464], ["S", "9b", 0.1854, 0.8146, 0.955]], "relaxed_in": "r²SCAN", "starting_structure": "a calculated one from the Alexandria database"}, "values": {"electron_mass_mₑ": 0.89, "electron_masses_by_direction_mₑ": {"in the ab plane": 0.83, "along c": 1.0}, "electron_density_of_states_mass_mₑ": 1.5, "effective_density_of_conduction_states_at_300_K_per_cm3": 4.5e+19, "conduction_bottom_at": "Γ", "distance_to_the_next_conduction_band_eV": 0.0, "hole_mass_mₑ": 4.1, "hole_masses_by_direction_mₑ": {"in the ab plane": 3.3, "along c": 8.2}, "hole_density_of_states_mass_mₑ": 9.5, "effective_density_of_valence_states_at_300_K_per_cm3": 7.4e+20, "valence_top_at": "Γ", "distance_to_the_next_valence_band_eV": 0.0}, "ground_state": {"method": "r²SCAN", "program": "dft", "energy_above_hull_meV_per_atom": 112, "magnetic_order": "none"}, "notes_on_the_results": {"notes": ["Two bands meet at the conduction bottom, to within 5 meV.", "Two bands meet at the valence top, to within 5 meV."]}, "run_times": {"this_property": ["r²SCAN single point with band energies, 2 runs (14 atoms, 3×3×3 k-mesh): 18 s (bands at 26 k-points) and 21 s (bands at 32 k-points) on 4 vCPUs (AMD EPYC).", "r²SCAN single point with band energies, 4 runs (14 atoms, 3×3×3 k-mesh): from 11 s (bands at 181 k-points) to 23 s (bands at 320 k-points) on 16 vCPUs (AMD EPYC), summing to 77 s.", "BoltzTraP2, band interpolation and Boltzmann transport (14 atoms, 8 bands, 475 irreducible k-points): 12 s on 4 vCPUs (Intel Xeon).", "Together these used 24 vCPU-minutes."]}}